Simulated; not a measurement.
{"formula": "Mg3IrPd2Ga3", "space_group": "P-62m", "property": "Mössbauer parameters", "of": {"nucleus": "193Ir"}, "method": {"name": "r²SCAN", "program": "dft", "known_error": "These runs use's own PAW data, which differ from the ground state's."}, "notes": ["Spin–orbit coupling is left out, which can move the gradients at and beside Ir. In our tests it moved some heavy elements' by next to nothing, and Bi's in Bi₂Se₃ by over half."], "values": {"sites": {"Ir": {"isomer_shift_mm_per_s": -0.04, "quadrupole_splitting_mm_per_s": 2.65, "Vzz_1e21_V_per_m2": 17.2, "asymmetry": 0, "Vzz_axis": "along c"}}}, "structure": {"cell": {"a": 7.292, "c": 3.138}, "sites": [["Mg", "3f", 0.3857, 0, 0], ["Ir", "1a", 0, 0, 0], ["Pd", "2d", "1/3", "2/3", 0.5], ["Ga", "3g", 0.7192, 0, 0.5]], "relaxed_in": "r²SCAN", "starting_structure": "a calculated one from the Alexandria database"}, "ground_state": {"method": "r²SCAN", "program": "dft", "energy_above_hull_meV_per_atom": 46, "magnetic_order": "none"}, "notes_on_the_results": {"notes": ["The parameters are for atoms at rest. Velocities are for the γ ray of 73 keV. The splitting has the sign of eQVzz, for the ground level's tabulated quadrupole moment Q of +751 mb (Stone, IAEA, INDC(NDS)-0833, 2021).", "By Löwdin's projections in the DFT code, Ir's d orbitals hold 8.22 electrons, and dxy + dx²−y² − (dxz + dyz)/2 − dz² is +0.23, with z along the axis of Vzz. These counts move charge from anions to cations, so they compare only between sites with like neighbours, and to about 0.03 electron. A positive imbalance makes Vzz more positive, but uneven p orbitals, which aren't counted, often outweigh it.", "The isomer shift is against Ir metal, from the density at the nucleus by a straight line that is fitted to the measured shifts of 7 sites. So few sites make the known error itself unsure, and five of them are complex ions, which we calculated in salts of our own choice."]}, "run_times": {"this_property": ["r²SCAN single point with electric field gradients (9 atoms, 3,146 k-points): 72 s on 4 vCPUs (Intel Xeon).", "r²SCAN single point with electric field gradients on a coarser k-mesh as a check (9 atoms, 1,620 k-points): 57 s on 4 vCPUs (Intel Xeon).", "r²SCAN single point (9 atoms, 784 k-points): 32 s on 4 vCPUs (AMD EPYC).", "Together these used 11 vCPU-minutes."]}}